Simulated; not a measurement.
{"formula": "ScZr2Ni3", "space_group": "P4/mmm", "property": "relaxed structure and formation energy", "method": {"name": "r²SCAN", "program": "dft", "known_error": "On alloys and other crystals with few anions or none in our tests, it missed measured formation enthalpies by 0.05 eV per atom and volumes by 1.5% on average. Its competing phases and elements may have used any of our builds. Put on one zero, their energies agreed within 0.13 meV per atom in nine of ten, but about one magnetic run in fifty ended in another state."}, "notes": ["The hull is built from a list of measured and predicted phases of these elements, in the same method. Most of those were relaxed by a learned potential and then loosely by DFT, which in a few left the potential's cell as it was.", "In our tests the cohesive energies of 22 transition metals missed by 0.4 eV per atom on average, and a compound carries its elements' errors in proportion.", "The states at the Fermi level are averaged over about 0.1 eV.", "A label such as Ni1 counts that element's sites, in the structure's order.", "The formation energy is relative to hcp Sc (ferromagnetic in r²SCAN, unlike the real metal; the moments lower that metal by about 40 meV per Sc atom), ω-Zr (lower in r²SCAN than its usual form) and ferromagnetic fcc Ni.", "Our list of phases has no other structure of this formula, so none was compared."], "values": {"formation_energy_eV_per_atom": -0.367, "energy_above_hull_meV_per_atom": 93, "cohesive_energy_eV_per_atom": 5.26, "band_gap_eV": 0.0, "states_at_fermi_level_per_eV_per_atom": 0.95, "unenhanced_sommerfeld_coefficient_mJ_per_K2_per_mol_of_atoms": 2.23, "density_g_per_cm3": 6.91, "volume_Å3_per_atom": 16.15, "magnetic_order": "none", "dimensions_of_bonding": 3, "is_polar": false, "nearest_neighbours_Å": {"Zr–Ni": 2.72, "Sc–Ni": 2.79}, "neighbours": {"Sc": "8 Ni at 2.79 Å, 2 Zr at 3.17 Å and 4 Sc at 3.18 Å", "Zr": "8 Ni (4 at 2.72 and 4 at 2.77 Å), 1 Sc at 3.17 Å and 5 Zr (4 at 3.18 and 1 at 3.23 Å)", "Ni1": "8 Zr at 2.77 Å and 6 Ni (2 at 3.13 and 4 at 3.18 Å)", "Ni2": "4 Zr at 2.72 Å, 4 Sc at 2.79 Å and 5 Ni (1 at 3.13 and 4 at 3.18 Å)"}, "lowest_mixture_of_other_formulas": [{"formula": "ZrNi", "space_group": "Cmcm", "share_of_atoms": 0.667, "formation_energy_eV_per_atom": -0.456, "structure_is_from": "the Materials Project"}, {"formula": "ScNi", "space_group": "Pm-3m", "share_of_atoms": 0.333, "formation_energy_eV_per_atom": -0.466, "structure_is_from": "the Materials Project"}], "energy_above_that_mixture_meV_per_atom": 93}, "structure": {"cell": {"a": 3.182, "c": 9.574}, "sites": [["Sc", "1a", 0, 0, 0], ["Zr", "2g", 0, 0, 0.3314], ["Ni", "1d", 0.5, 0.5, 0.5], ["Ni", "2h", 0.5, 0.5, 0.1726]], "relaxed_in": "r²SCAN", "before_relaxation": {"source": "a guess, made by putting other elements into a known structure and scaling its cell", "space_group": "P4/mmm", "cell": {"a": 3.184, "c": 9.897}, "sites": [["Sc", "1a", 0, 0, 0], ["Zr", "2g", 0, 0, 0.3381], ["Ni", "1d", 0.5, 0.5, 0.5], ["Ni", "2h", 0.5, 0.5, 0.1931]]}}, "notes_on_the_results": {"notes": ["DFT reaches this structure both by itself and after a learned potential has taken the relaxation's first steps. No distortion of lower symmetry was looked for, except any that an order of spins or orbitals brings, so the crystal may be unstable against one.", "No lower state came from starting with parallel or opposed spins."]}, "run_times": {"relaxation_and_ground_state": ["The learned potential PET-OMat, first guess at the structure, which DFT may not use (6 atoms): 12 s on 4 vCPUs (AMD EPYC).", "r²SCAN single point, 23 runs: from 5 s (6 atoms, 100 k-points, spin-polarised) to 31 s (12 atoms, 200 k-points, spin-polarised, light settings) on 4 vCPUs (AMD EPYC), summing to 5.8 min.", "r²SCAN relaxation, 2 runs (6 atoms): 14 s (144 k-points, 7 steps) and 16 s (392 k-points, 6 steps) on 4 vCPUs (AMD EPYC).", "r²SCAN relaxation (6 atoms, 968 k-points, 5 steps): 8 s on 16 vCPUs (AMD EPYC).", "r²SCAN single point with band energies (6 atoms, 432 k-points, bands at 234 k-points): 17 s on 4 vCPUs (AMD EPYC).", "Together these used 29 vCPU-minutes."]}}